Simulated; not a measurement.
{"formula": "BaMgCu2Si2", "space_group": "P-3m1", "property": "electric field gradients and quadrupole couplings", "method": {"name": "r²SCAN", "program": "dft", "known_error": "In our tests on 74 crystals, 83 quadrupole couplings of various elements lay typically 10% from the measured ones, and within 25% four times in five, though small ones can be far off."}, "notes": ["The gradients are for atoms at rest. Vzz is the tensor's principal value of largest size. A coupling is the size of eQVzz/h, for the isotope's tabulated quadrupole moment Q (Stone, IAEA, INDC(NDS)-0833, 2021)."], "caution": "Some of these results are doubtful; see the notes after them.", "values": {"sites": {"Ba": {"Vzz_1e21_V_per_m2": -7.62, "asymmetry": 0.0, "isotope": "137Ba", "quadrupole_coupling_size_MHz": 43.5, "highest_NQR_line_MHz": 21.7}, "Mg": {"Vzz_1e21_V_per_m2": 0.53, "asymmetry": 0.0, "isotope": "25Mg", "quadrupole_coupling_size_MHz": 2.57, "highest_NQR_line_MHz": 0.771}, "Cu": {"Vzz_1e21_V_per_m2": 2.49, "asymmetry": 0.0, "Vzz_axis": "along c (towards a neighbouring Si)", "isotope": "63Cu", "quadrupole_coupling_size_MHz": 13.3, "highest_NQR_line_MHz": 6.63}, "Si": {"Vzz_1e21_V_per_m2": 2.47, "asymmetry": 0.0}}}, "structure": {"cell": {"a": 4.189, "c": 7.712}, "sites": [["Ba", "1a", 0, 0, 0], ["Mg", "1b", 0, 0, 0.5], ["Cu", "2d", "1/3", "2/3", 0.3487], ["Si", "2d", "1/3", "2/3", 0.6919]], "relaxed_in": "r²SCAN", "starting_structure": "a calculated one from the Alexandria database"}, "ground_state": {"method": "r²SCAN", "program": "dft", "energy_above_hull_meV_per_atom": 77, "magnetic_order": "none"}, "notes_on_the_results": {"notes": ["By Löwdin's projections, Cu's d orbitals hold 9.71 electrons, and dxy + dx²−y² − (dxz + dyz)/2 − dz² is −0.02, with z along the axis of Vzz. These counts move charge from anions to cations, so they compare only between sites with like neighbours, and to about 0.03 electron. A positive imbalance makes Vzz more positive, but uneven p orbitals, which aren't counted, often outweigh it.", "At Ba, Mg and Si, a coarser mesh of k-points may change the gradient by up to a quarter, or by 0.04 × 10²¹ V/m² where it is small."]}, "run_times": {"this_property": ["r²SCAN single point with electric field gradients (6 atoms, 4,400 k-points): 15 s on 16 vCPUs (AMD EPYC).", "r²SCAN single point with electric field gradients (6 atoms, 1,944 k-points): 18 s on 4 vCPUs (AMD EPYC).", "r²SCAN single point (6 atoms, 972 k-points): 18 s on 4 vCPUs (AMD EPYC).", "Together these used 6.4 vCPU-minutes."]}}